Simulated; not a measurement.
{"formula": "Hg3(PO4)Cl", "space_group": "P2_13", "property": "band gap", "method": {"name": "HSE06, without phonons or spin–orbit coupling, but for the values that name the coupling", "program": "dft", "known_error": "In our tests on 150 semiconductors to which it gave 1 to 4 eV, HSE06 missed the measured gap by 0.3 eV on average, and was up to about 1 eV too narrow in ionic ones."}, "notes": ["HSE06's band edges were sought on its k-mesh, at points where the ground state's bands lie at or near their edges, and where its own levels pointed to a narrower gap. So a place that symmetry doesn't fix is usually taken from those bands, and is only rough.", "The change that spin–orbit coupling makes to the gap is from HSE06 made self-consistent with it.", "Coordinates of k are in the reciprocal axes of the conventional cell."], "structure": {"cell": {"a": 8.348}, "sites": [["Hg", "12b", 0.0506, 0.3966, 0.3524], ["P", "4a", 0.4804, 0.4804, 0.4804], ["O", "4a", 0.375, 0.375, 0.375], ["O", "12b", 0.0942, 0.1212, 0.4107], ["Cl", "4a", 0.734, 0.734, 0.734]], "relaxed_in": "r²SCAN", "starting_structure": "a measured one from the Crystallography Open Database"}, "values": {"band_gap_eV": 3.59, "gap_type": "indirect", "valence_top_at": "near k = (0.27, 0, 0)", "conduction_bottom_at": "near k = (0.33, 0.33, 0.33)", "least_direct_gap_eV": 3.7, "least_direct_gap_at": "near k = (0.27, 0.27, 0.27)", "band_gap_with_spin_orbit_eV": 3.57, "least_direct_gap_with_spin_orbit_eV": 3.68}, "ground_state": {"method": "r²SCAN", "program": "dft", "energy_above_hull_meV_per_atom": 6, "band_gap_eV": 2.85, "band_gap_with_spin_orbit_eV": 2.82, "magnetic_order": "none"}, "run_times": {"this_property": ["HSE06 single point with band energies (36 atoms, 3×3×3 k-mesh, bands at 5 k-points): 2.8 min on 32 vCPUs (Intel Xeon).", "HSE06 single point with band energies (36 atoms, 2×2×2 k-mesh, bands at 3 k-points): 60 s on 16 vCPUs (Intel Xeon).", "HSE06+SOC single point with band energies (36 atoms, 2×2×2 k-mesh, bands at 3 k-points): 5.8 min on 32 vCPUs (AMD EPYC).", "Together these used 4.9 vCPU-hours."]}}